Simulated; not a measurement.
{"formula": "C10H6N2O4", "space_group": "P-1", "property": "self-trapping of a carrier as a small polaron", "of": {"carrier": "hole"}, "method": {"name": "r²SCAN+rVV10 supercell at one k-point, searched from several distortions in PBEsol, with the carrier's self-interaction avoided by taking its energy from an orbital of the distorted, neutral cell and its forces from a run with a twentieth of it", "program": "VASP 6.6.1, with our DFT code for the permittivities", "known_error": "In 34 cases in oxides and halides, of which only three were free holes, it agreed with measurement on whether a carrier traps itself."}, "notes": ["A starting distortion around a single atom was calculated for C, and for no other element.", "Only a few of the crystal's bonds and sites were distorted, so a trap elsewhere isn't ruled out.", "The remaining notes are on the crystal's structure and ground state.", "In a crystal of molecules, the gap in r²SCAN+rVV10 was typically 35 to 45% narrower than by G₀W₀ in our tests."], "caution": "The crystal's structure or ground state is in some doubt; see the notes after the results.", "values": {"trapping_energy_eV": 0.0}, "structure": {"cell": {"a": 7.494, "b": 7.036, "c": 9.085, "alpha": 111.64, "beta": 104.01, "gamma": 91.12}, "sites": [["C", "2i", 0.0243, 0.192, 0.2433], ["C", "2i", 0.0602, 0.3358, 0.177], ["C", "2i", 0.0997, 0.2274, 0.4065], ["C", "2i", 0.1722, 0.5161, 0.2766], ["C", "2i", 0.2165, 0.4107, 0.5133], ["C", "2i", 0.2526, 0.5579, 0.4452], ["C", "2i", 0.3006, 0.468, 0.6851], ["C", "2i", 0.3696, 0.7424, 0.5438], ["C", "2i", 0.417, 0.6471, 0.7798], ["C", "2i", 0.4511, 0.7816, 0.7063], ["H", "2i", 0.0009, 0.6967, 0.952], ["H", "2i", 0.0692, 0.1127, 0.4519], ["H", "2i", 0.0653, 0.95, 0.8345], ["H", "2i", 0.2041, 0.6288, 0.2285], ["H", "2i", 0.3965, 0.8512, 0.4907], ["H", "2i", 0.4818, 0.6819, 0.908], ["O", "2i", 0.2071, 0.159, 0.6979], ["O", "2i", 0.293, 0.4278, 0.9242], ["O", "2i", 0.3349, 0.0112, 0.0551], ["O", "2i", 0.4021, 0.9061, 0.2556], ["N", "2i", 0.2648, 0.3424, 0.7747], ["N", "2i", 0.4203, 0.0322, 0.1943]], "relaxed_in": "r²SCAN+rVV10", "starting_structure": "a measured one from the Crystallography Open Database"}, "ground_state": {"method": "r²SCAN+rVV10", "program": "our DFT code", "energy_above_hull_meV_per_atom": 511, "magnetic_order": "none"}, "notes_on_the_results": {"notes": ["The supercell has 88 atoms, and its images lie 9.2 Å apart. In that cell, at one mean-value k-point, away from Γ, VASP relaxed seven starting distortions with PBEsol, in which none bound the hole, and then the likeliest of them with r²SCAN+rVV10. In r²SCAN+rVV10, at that k-point, the undistorted cell's highest filled orbital is 93% on C and 6% on O, counting only what lies within spheres about the atoms.", "No self-trapped hole was found. From the likeliest starting structure it spread too far to count as localised in both functionals, even when the forces that it exerts on the atoms were artificially increased. So the trapping energy is given as 0. A large polaron, wider than the cell, isn't ruled out.", "The remaining notes are on the crystal's structure and ground state.", "The crystal's relaxation moved far from the starting structure.", "Its volume ends 10% smaller and its cell's b ends 9% shorter than in the measured structure from which it began. The calculation leaves out thermal and zero-point expansion."]}, "run_times": {"this_property": ["Our DFT code, r²SCAN single point, 2 runs (44 atoms): 10 s (96 k-points) and 11 s (36 k-points) on 16 vCPUs (AMD EPYC).", "Our DFT code, r²SCAN single point with band energies, 2 runs (44 atoms, 36 k-points): 12 s (bands at 52 k-points) and 17 s (bands at 69 k-points) on 16 vCPUs (AMD EPYC).", "Our DFT code, r²SCAN DFPT Γ-point phonons, permittivity and Born charges with their ground state (44 atoms, 36 k-points, further k-points of its own for the field's response): 2.9 min on 16 vCPUs (Intel Xeon)."]}}